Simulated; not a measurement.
{"formula": "PuSb", "space_group": "P4/mmm", "property": "altermagnetism and spin splitting", "method": {"name": "r²SCAN+rVV10", "program": "dft", "known_error": "Its classing of a given order agreed with a second analysis for all 137 antiferromagnets in our tests, so it is as sure as the calculated order and structure."}, "notes": ["These values belong to the calculated collinear order, which may well not be the real one, and another order would have others.", "The values leave out spin–orbit coupling.", "The remaining notes are on the crystal's structure and ground state.", "A partly filled 5f shell has several states in r²SCAN, and a calculation can end in one that is up to 0.1 eV per atom above the lowest, with another gap and another ranking of the magnetic orders. In our tests, r²SCAN's volumes for metals with moments on plutonium ran from 6% too small to 10% too large. An order of the 5f electrons can distort a crystal far more here than it really does: in our tests it strained a cubic one by 3.5%.", "The moments on plutonium are the spins alone, without the orbital moment, which opposes the spin and is usually as large or larger. The real moments on plutonium, and their order, may be quite different, and in many such metals they vanish. With five 5f electrons plutonium's real moment is about 1 μB at most, and with six it is zero, so a larger spin here doesn't mean a larger real moment.", "DFT can miss strong correlation in the 5f bands of plutonium, so the real states at the Fermi level may be quite different.", "r²SCAN+rVV10 can give a metal moments that are too large, or that the real one lacks, and can choose the wrong order."], "caution": "The crystal's structure or ground state is in some doubt; see the notes after the results.", "values": {"is_altermagnet": false, "largest_spin_moment_within_a_sphere_μB": 5.25}, "measured": ["Measured on PuSb (Fm-3m): ordered moment 0.63 μB (for Pu).", "Measured on PuSb (Fm-3m): ordered moment 0.75 μB (for Pu, at a low temperature, by neutron diffraction, on a single crystal).", "Measured on PuSb (Fm-3m): ordered moment 0.75 μB (single crystal, for Pu, neutron diffraction)."], "structure": {"cell": {"a": 3.708, "c": 3.941}, "sites": [["Pu", "1a", 0, 0, 0], ["Sb", "1d", 0.5, 0.5, 0.5]], "relaxed_in": "r²SCAN+rVV10", "starting_structure": "a calculated one from the Materials Project"}, "ground_state": {"method": "r²SCAN+rVV10", "program": "dft", "energy_above_hull_meV_per_atom": 95, "magnetic_order": "antiferromagnetic"}, "notes_on_the_results": {"notes": ["In the calculated order, spins are parallel out to 3.71 Å, and opposed in all of the Pu–Pu pairs at 3.94 Å and in none at 5.24 Å. The real crystal's pattern can be another.", "It isn't an altermagnet, since a translation takes one spin's atoms to the other's, which makes the two spins' bands the same at every k-point. None of the orders that were searched is one.", "The remaining notes are on the crystal's structure and ground state.", "The crystal's relaxation began in space group Pm-3m with 2 atoms in the primitive cell, and didn't keep that symmetry.", "The crystal lies 95 meV per atom above another structure of this formula, a measured one (COD 1537951) in space group Fm-3m.", "Spin–orbit coupling takes the ground state's density of states at the Fermi level from 0.78 to 1.49 per eV per atom. So large a change may come from a sharp peak, and is then unreliable."]}}